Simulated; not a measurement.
{"material": "amorphous Hf₀.₇Mg₀.₃O₁.₇ on monolayer WSe₂", "family": "amorphous insulators on monolayer channels", "design": {"channel": "WSe2", "host": "Hf", "guest": "Mg", "share": 0.3, "nitrogen": 0}, "what": "one periodic stack of amorphous Hf₀.₇Mg₀.₃O₁.₇ and monolayer WSe₂, with two interfaces", "formula": "Hf33Mg14W12H8O84Se24", "method": "A stack is periodic, with one perfect trigonal prismatic sheet of 12 formula units between the two faces of a film of the insulator. The film was melted and quenched alone by the learned potential PET-MAD, with every mass set to 25 u, and four hydrogens on each face, which extra anions balance (two H₂O in an oxide). Restraints kept it within 21 Å, the anions apart, and each hydrogen on an anion near its face. That potential, with D3's dispersion, laid the sheet on the film and set the stack's height. Then r²SCAN+rVV10 relaxed its atoms for up to about eight steps at Γ, and r²SCAN at one other k-point lined up the sheet and the film's middle by the potentials at their atoms. The insulator's edges are medians over 6 cells of the glass alone, which PET-MAD quenched and r²SCAN relaxed. They are from PBE0 with 1/ε∞ of exact exchange, in one snapshot of PET-MAD's zero-point and 300 K vibrations. The sheet is cut from the 2H crystal, as r²SCAN+rVV10 relaxes that. Its edges are the free sheet's in HSE06, each moved as spin–orbit coupling moves r²SCAN's. The code is our DFT code, but for the crystal, the spin–orbit shifts and the glass's ε∞, which are VASP's.", "check_against_measurements": {"summary": "This method failed its check, against 20 barriers for holes by photoemission on MoS₂ and WS₂ of one or more layers. A change of insulator was 1.31 eV off (root mean square), where 0.5 was allowed and predicting no change gives 1.28. The values were 1.0 eV off, and the worst, one each of TiO₂ and ZnO, 2.5 eV. Three changes of channel on silica were 0.95 eV off, against 0.57. Six conduction edges by internal photoemission were from 0.4 eV too low to 1.4 eV too high. These figures are from before hydrogen was tethered to the anions in the melt. The channel's gap, which the barrier for electrons subtracts, is unchecked, as are the density, the permittivity and the bonds.", "properties": {}}, "caveats": ["The barriers rest on the dipoles of the film's faces, which the potential and the assumed amount of hydrogen set, and the standard errors leave that out. The potential feels no long-range field, and nothing keeps a film unpolarised. So a stack's barriers are for the film's middle, between faces whose own can differ by 2 eV. An insulator that is grown on a sheet may meet it quite differently, and its screening of the sheet's gap isn't included.", "A stack has a gap if r²SCAN gives it over 0.3 eV at its one k-point. The others are averaged in, and the mean is unsound if they are the majority.", "By our own rule, a cell is partly crystallised if its cations' strongest Bragg peak is over half a perfect crystal's. Glassy ones have 0.15 to 0.4 of it, and some lie between.", "The hybrid's gaps of these glasses can miss those of real films by about 2 eV either way. Silica's is 9.9 eV against a measured 8.9 (Afanas'ev and Stesmans, 2000).", "The quick quench leaves defects in some films, such as molecules of water, or silicon with under four anions."], "this_stack": {"electron_barrier_ev": 2.439, "hole_barrier_ev": 1.885, "r2scan_gap_at_one_k_point_ev": 2.271}, "mean_of_all_stacks": {"electron_barrier_ev": 1.982, "hole_barrier_ev": 2.342, "percent_with_a_gap": 100.0}, "partly_crystallised": false, "strongest_bragg_peak_of_the_cations": 0.35, "closest_pair_across_without_hydrogen": {"atoms": "Se–O", "angstrom": 3.05}, "hydrogens_on_no_anion": 0, "oxygens_with_two_or_more_hydrogens": 1, "quench_ps": 14.4, "structure_from_learned_potential": {"lattice_angstrom": [[11.424, 0.0, 0.0], [-5.712, 9.894, 0.0], [0.0, 0.0, 23.723]], "sites_fractional": [["W", 0.1606, 0.6582, 0.0723], ["Se", 0.8282, 0.3251, 0.0018], ["Se", 0.8246, 0.3237, 0.1411], ["W", 0.326, 0.9896, 0.0714], ["Se", 0.9946, 0.658, 0.0025], ["Se", 0.9935, 0.6575, 0.1428], ["W", 0.16, 0.1568, 0.0724], ["Se", 0.8293, 0.8262, 0.0018], ["Se", 0.8263, 0.8249, 0.1423], ["W", 0.3275, 0.4917, 0.0719], ["Se", 0.9943, 0.158, 0.0019], ["Se", 0.9941, 0.1573, 0.1426], ["W", 0.4934, 0.8245, 0.0713], ["Se", 0.1601, 0.491, 0.0021], ["Se", 0.1612, 0.4918, 0.142], ["W", 0.4925, 0.3239, 0.071], ["Se", 0.1583, 0.9892, 0.0026], ["Se", 0.1608, 0.9906, 0.1424], ["W", 0.6605, 0.6615, 0.0711], ["Se", 0.3249, 0.3229, 0.002], ["Se", 0.328, 0.3249, 0.1419], ["W", 0.8273, 0.9915, 0.0721], ["Se", 0.493, 0.6577, 0.001], ["Se", 0.4942, 0.659, 0.1418], ["W", 0.6597, 0.1566, 0.0708], ["Se", 0.3262, 0.8235, 0.0012], ["Se", 0.3277, 0.8248, 0.142], ["W", 0.8287, 0.4923, 0.0718], ["Se", 0.4927, 0.1571, 0.0009], ["Se", 0.4926, 0.1565, 0.1402], ["W", 0.9934, 0.824, 0.0727], ["Se", 0.662, 0.4929, 0.0021], ["Se", 0.6603, 0.4947, 0.1395], ["W", 0.994, 0.3241, 0.0723], ["Se", 0.6611, 0.9906, 0.001], ["Se", 0.6598, 0.9913, 0.1416], ["Hf", 0.2698, 0.8733, 0.4248], ["O", 0.2776, 0.9969, 0.7601], ["O", 0.8892, 0.3473, 0.6328], ["Hf", 0.8749, 0.8459, 0.7117], ["O", 0.1671, 0.7503, 0.5128], ["Hf", 0.5356, 0.0988, 0.5254], ["O", 0.1917, 0.8894, 0.3453], ["O", 0.234, 0.0123, 0.4526], ["Mg", 0.3618, 0.2558, 0.8441], ["O", 0.7097, 0.734, 0.8757], ["Mg", 0.7621, 0.1044, 0.771], ["O", 0.9775, 0.9373, 0.4344], ["O", 0.4342, 0.4367, 0.665], ["Hf", 0.8535, 0.7184, 0.4454], ["Hf", 0.0529, 0.393, 0.6828], ["O", 0.4939, 0.4361, 0.8824], ["O", 0.9432, 0.1399, 0.4594], ["O", 0.9168, 0.2065, 0.3584], ["O", 0.1375, 0.3574, 0.6136], ["Mg", 0.2152, 0.9988, 0.6858], ["O", 0.4536, 0.5963, 0.7842], ["Hf", 0.7072, 0.2294, 0.6718], ["O", 0.485, 0.7171, 0.4769], ["Hf", 0.9799, 0.0002, 0.5197], ["O", 0.5736, 0.0795, 0.2826], ["Hf", 0.0767, 0.7853, 0.5762], ["Hf", 0.4802, 0.3131, 0.6127], ["Hf", 0.2682, 0.7237, 0.6803], ["Hf", 0.6137, 0.3199, 0.7704], ["O", 0.2325, 0.0769, 0.8784], ["Hf", 0.7192, 0.6725, 0.5776], ["Hf", 0.8227, 0.421, 0.5606], ["O", 0.3126, 0.4637, 0.4305], ["O", 0.7443, 0.5265, 0.7926], ["Hf", 0.3342, 0.718, 0.5198], ["O", 0.9026, 0.5361, 0.3007], ["Hf", 0.298, 0.5828, 0.3681], ["Hf", 0.1594, 0.0372, 0.3735], ["O", 0.0256, 0.4191, 0.4176], ["O", 0.8399, 0.9928, 0.7477], ["O", 0.3076, 0.1766, 0.3235], ["O", 0.9754, 0.3195, 0.2587], ["O", 0.2988, 0.1665, 0.6446], ["Mg", 0.0565, 0.7016, 0.3315], ["O", 0.945, 0.2563, 0.7418], ["Hf", 0.7425, 0.974, 0.6061], ["O", 0.6668, 0.6087, 0.4917], ["O", 0.2143, 0.2092, 0.4184], ["O", 0.534, 0.6356, 0.576], ["Mg", 0.721, 0.5079, 0.3049], ["Hf", 0.8377, 0.2458, 0.4417], ["O", 0.8389, 0.5139, 0.479], ["Hf", 0.3433, 0.4235, 0.7378], ["Hf", 0.1324, 0.1703, 0.6244], ["Hf", 0.5734, 0.9661, 0.3497], ["Hf", 0.0424, 0.1501, 0.7672], ["O", 0.6219, 0.1432, 0.7537], ["O", 0.2689, 0.5423, 0.6939], ["O", 0.0702, 0.5805, 0.7069], ["O", 0.6314, 0.996, 0.5468], ["O", 0.8906, 0.1263, 0.84], ["O", 0.0223, 0.718, 0.414], ["O", 0.97, 0.5906, 0.5895], ["O", 0.8429, 0.6697, 0.669], ["O", 0.5597, 0.2822, 0.6877], ["Hf", 0.9015, 0.5904, 0.728], ["O", 0.6447, 0.2358, 0.5918], ["Hf", 0.8657, 0.009, 0.3858], ["O", 0.2001, 0.3719, 0.3365], ["O", 0.4936, 0.1841, 0.8298], ["Mg", 0.0514, 0.2187, 0.2966], ["O", 0.6939, 0.0508, 0.6692], ["Mg", 0.1136, 0.3034, 0.414], ["O", 0.779, 0.3359, 0.3802], ["O", 0.1419, 0.1912, 0.5333], ["Hf", 0.6377, 0.7175, 0.3355], ["Hf", 0.4323, 0.9936, 0.7959], ["Hf", 0.789, 0.9041, 0.8313], ["O", 0.2219, 0.2805, 0.8029], ["O", 0.4733, 0.3661, 0.4496], ["O", 0.1564, 0.2773, 0.7022], ["O", 0.3902, 0.3789, 0.5551], ["O", 0.3469, 0.7318, 0.6054], ["O", 0.7133, 0.7532, 0.7675], ["O", 0.9331, 0.0963, 0.5929], ["O", 0.5556, 0.349, 0.3516], ["O", 0.2953, 0.8825, 0.8508], ["O", 0.7534, 0.8212, 0.6431], ["O", 0.6279, 0.9315, 0.8155], ["O", 0.1446, 0.5855, 0.3266], ["Mg", 0.3047, 0.2034, 0.4946], ["Mg", 0.3467, 0.5122, 0.6113], ["O", 0.4619, 0.7686, 0.3447], ["O", 0.4597, 0.5462, 0.341], ["O", 0.4422, 0.0175, 0.3791], ["O", 0.7388, 0.585, 0.3843], ["O", 0.9169, 0.7709, 0.5288], ["Mg", 0.4747, 0.1653, 0.319], ["O", 0.2505, 0.6789, 0.431], ["O", 0.7104, 0.6622, 0.2775], ["Hf", 0.1296, 0.8985, 0.8285], ["O", 0.4807, 0.3864, 0.7778], ["Mg", 0.5363, 0.783, 0.7616], ["O", 0.6619, 0.244, 0.4748], ["O", 0.1865, 0.8341, 0.649], ["O", 0.6949, 0.0308, 0.4201], ["O", 0.0794, 0.9701, 0.5857], ["Hf", 0.9599, 0.4124, 0.3319], ["O", 0.6784, 0.4777, 0.5865], ["O", 0.4087, 0.839, 0.7352], ["O", 0.2637, 0.5213, 0.5298], ["O", 0.7761, 0.8806, 0.5321], ["Hf", 0.6083, 0.5805, 0.8212], ["O", 0.9968, 0.7801, 0.7589], ["O", 0.619, 0.3377, 0.249], ["O", 0.0072, 0.7571, 0.8816], ["O", 0.8023, 0.3858, 0.7304], ["Hf", 0.4578, 0.5271, 0.4964], ["O", 0.4174, 0.9207, 0.4864], ["O", 0.722, 0.9272, 0.3201], ["Mg", 0.0892, 0.3395, 0.5365], ["O", 0.9203, 0.3392, 0.5169], ["O", 0.0121, 0.0437, 0.3285], ["Mg", 0.6455, 0.8866, 0.4806], ["Mg", 0.0425, 0.5827, 0.4583], ["O", 0.0526, 0.0246, 0.6969], ["O", 0.9976, 0.9759, 0.818], ["O", 0.7368, 0.8068, 0.4099], ["Hf", 0.375, 0.3527, 0.3709], ["Hf", 0.6648, 0.4058, 0.4265], ["O", 0.4115, 0.1606, 0.5479], ["H", 0.6793, 0.321, 0.2257], ["H", 0.0169, 0.378, 0.2267], ["H", 0.6218, 0.0879, 0.2482], ["H", 0.573, 0.3637, 0.2213], ["H", 0.9113, 0.7234, 0.8837], ["H", 0.2918, 0.056, 0.8997], ["H", 0.9221, 0.1794, 0.8738], ["H", 0.5065, 0.4588, 0.9217]]}, "structure_after_r2scan": {"lattice_angstrom": [[11.424, 0.0, 0.0], [-5.712, 9.894, 0.0], [0.0, 0.0, 23.723]], "sites_fractional": [["W", 0.1343, 0.6379, 0.0699], ["Se", 0.8019, 0.3037, 0.9991], ["Se", 0.8007, 0.3018, 0.1395], ["W", 0.3006, 0.9693, 0.0694], ["Se", 0.9676, 0.6368, 0.9997], ["Se", 0.968, 0.6361, 0.1415], ["W", 0.1345, 0.1361, 0.0698], ["Se", 0.8039, 0.8051, 0.9995], ["Se", 0.8005, 0.8039, 0.1413], ["W", 0.3025, 0.4703, 0.0693], ["Se", 0.9682, 0.1364, 0.9992], ["Se", 0.9686, 0.1365, 0.1404], ["W", 0.4665, 0.803, 0.0693], ["Se", 0.1347, 0.4707, 0.9994], ["Se", 0.1363, 0.4713, 0.1392], ["W", 0.4665, 0.3023, 0.0687], ["Se", 0.1316, 0.9672, 0.9999], ["Se", 0.1348, 0.9698, 0.1406], ["W", 0.6352, 0.6408, 0.0692], ["Se", 0.2994, 0.3018, 0.9988], ["Se", 0.3016, 0.3034, 0.14], ["W", 0.802, 0.97, 0.07], ["Se", 0.4679, 0.6378, 0.9985], ["Se", 0.4679, 0.6377, 0.14], ["W", 0.6337, 0.1364, 0.069], ["Se", 0.2999, 0.803, 0.9985], ["Se", 0.3012, 0.8039, 0.1403], ["W", 0.8031, 0.4705, 0.0701], ["Se", 0.4669, 0.1358, 0.9983], ["Se", 0.467, 0.1363, 0.1394], ["W", 0.9667, 0.802, 0.0709], ["Se", 0.6373, 0.472, 0.9999], ["Se", 0.6335, 0.473, 0.1374], ["W", 0.9682, 0.3028, 0.0697], ["Se", 0.6348, 0.9695, 0.999], ["Se", 0.6338, 0.9698, 0.1397], ["Hf", 0.2733, 0.8766, 0.4267], ["O", 0.2842, 0.0035, 0.7617], ["O", 0.8949, 0.3531, 0.6329], ["Hf", 0.8825, 0.852, 0.712], ["O", 0.176, 0.758, 0.5149], ["Hf", 0.542, 0.1034, 0.5257], ["O", 0.1983, 0.8945, 0.3467], ["O", 0.2387, 0.0163, 0.4542], ["Mg", 0.3671, 0.2643, 0.8445], ["O", 0.7093, 0.7403, 0.8759], ["Mg", 0.7678, 0.1085, 0.7698], ["O", 0.984, 0.9419, 0.4347], ["O", 0.4391, 0.4403, 0.6653], ["Hf", 0.8596, 0.7223, 0.4466], ["Hf", 0.0591, 0.3998, 0.6825], ["O", 0.4903, 0.4463, 0.8821], ["O", 0.9476, 0.1427, 0.4606], ["O", 0.9249, 0.2117, 0.3599], ["O", 0.1428, 0.3633, 0.6137], ["Mg", 0.2223, 0.0049, 0.6873], ["O", 0.4607, 0.6048, 0.7826], ["Hf", 0.7135, 0.2345, 0.6723], ["O", 0.4916, 0.7218, 0.4769], ["Hf", 0.9855, 0.0054, 0.5202], ["O", 0.5754, 0.0805, 0.283], ["Hf", 0.0829, 0.7909, 0.5776], ["Hf", 0.4865, 0.317, 0.6131], ["Hf", 0.275, 0.7305, 0.6812], ["Hf", 0.6201, 0.3273, 0.7705], ["O", 0.2392, 0.0855, 0.88], ["Hf", 0.7252, 0.6779, 0.5781], ["Hf", 0.8279, 0.4256, 0.5613], ["O", 0.3165, 0.4658, 0.4323], ["O", 0.7507, 0.533, 0.7941], ["Hf", 0.3435, 0.7257, 0.5212], ["O", 0.9118, 0.5418, 0.3016], ["Hf", 0.3055, 0.5877, 0.3707], ["Hf", 0.1644, 0.0412, 0.3744], ["O", 0.0329, 0.4238, 0.4185], ["O", 0.8476, 0.998, 0.7482], ["O", 0.3131, 0.1799, 0.3242], ["O", 0.9782, 0.3205, 0.2594], ["O", 0.3047, 0.1717, 0.6451], ["Mg", 0.0654, 0.7065, 0.333], ["O", 0.9496, 0.2618, 0.7408], ["Hf", 0.7477, 0.978, 0.6067], ["O", 0.6733, 0.6149, 0.4929], ["O", 0.2204, 0.213, 0.4192], ["O", 0.54, 0.641, 0.577], ["Mg", 0.7292, 0.5124, 0.3058], ["Hf", 0.8434, 0.2495, 0.4421], ["O", 0.8433, 0.5186, 0.4794], ["Hf", 0.3488, 0.4301, 0.7377], ["Hf", 0.1386, 0.1759, 0.6246], ["Hf", 0.5779, 0.968, 0.35], ["Hf", 0.0487, 0.1572, 0.7672], ["O", 0.6284, 0.1503, 0.7547], ["O", 0.2754, 0.5489, 0.6934], ["O", 0.0763, 0.5864, 0.7075], ["O", 0.6372, 0.0005, 0.5473], ["O", 0.8963, 0.1334, 0.8395], ["O", 0.0301, 0.7221, 0.4158], ["O", 0.9772, 0.5952, 0.5888], ["O", 0.8542, 0.6768, 0.6689], ["O", 0.5644, 0.2853, 0.688], ["Hf", 0.9092, 0.5976, 0.7291], ["O", 0.6513, 0.2397, 0.5921], ["Hf", 0.8712, 0.0125, 0.3863], ["O", 0.207, 0.3765, 0.3373], ["O", 0.5002, 0.193, 0.8308], ["Mg", 0.0579, 0.2233, 0.2979], ["O", 0.7004, 0.0554, 0.6706], ["Mg", 0.1195, 0.3068, 0.4146], ["O", 0.7874, 0.3416, 0.3806], ["O", 0.1469, 0.1968, 0.5337], ["Hf", 0.644, 0.721, 0.3365], ["Hf", 0.4408, 0.0017, 0.7976], ["Hf", 0.7957, 0.9106, 0.8319], ["O", 0.2278, 0.2874, 0.8028], ["O", 0.481, 0.3719, 0.4499], ["O", 0.1616, 0.2833, 0.7022], ["O", 0.3955, 0.3831, 0.5556], ["O", 0.3568, 0.7427, 0.607], ["O", 0.7221, 0.7591, 0.7682], ["O", 0.9381, 0.0993, 0.595], ["O", 0.5622, 0.3513, 0.3514], ["O", 0.3056, 0.8953, 0.8537], ["O", 0.7593, 0.8257, 0.644], ["O", 0.6344, 0.938, 0.815], ["O", 0.1534, 0.5907, 0.3282], ["Mg", 0.3106, 0.2081, 0.4954], ["Mg", 0.353, 0.5169, 0.6117], ["O", 0.4685, 0.7712, 0.3455], ["O", 0.4667, 0.55, 0.3439], ["O", 0.4481, 0.0196, 0.3803], ["O", 0.7445, 0.5902, 0.3848], ["O", 0.9236, 0.7758, 0.5296], ["Mg", 0.4773, 0.1645, 0.3211], ["O", 0.2566, 0.6832, 0.4332], ["O", 0.7133, 0.6638, 0.2776], ["Hf", 0.1377, 0.9071, 0.8293], ["O", 0.4872, 0.3934, 0.7775], ["Mg", 0.544, 0.7915, 0.7604], ["O", 0.6675, 0.2481, 0.4748], ["O", 0.192, 0.8398, 0.6504], ["O", 0.701, 0.0353, 0.42], ["O", 0.0857, 0.9761, 0.586], ["Hf", 0.9689, 0.4181, 0.3328], ["O", 0.6844, 0.4825, 0.587], ["O", 0.4133, 0.846, 0.7364], ["O", 0.2722, 0.5292, 0.5315], ["O", 0.7821, 0.8849, 0.5332], ["Hf", 0.613, 0.5876, 0.8207], ["O", 0.0042, 0.7877, 0.7599], ["O", 0.6471, 0.3481, 0.2488], ["O", 0.0184, 0.7582, 0.8809], ["O", 0.8069, 0.3935, 0.7294], ["Hf", 0.4644, 0.5319, 0.4972], ["O", 0.424, 0.9265, 0.4867], ["O", 0.7283, 0.9306, 0.3209], ["Mg", 0.0982, 0.3485, 0.5364], ["O", 0.9268, 0.3454, 0.517], ["O", 0.0179, 0.048, 0.3292], ["Mg", 0.6529, 0.891, 0.4808], ["Mg", 0.0481, 0.5855, 0.4603], ["O", 0.06, 0.0302, 0.6979], ["O", 0.005, 0.9833, 0.8197], ["O", 0.7429, 0.8109, 0.4111], ["Hf", 0.3812, 0.356, 0.3714], ["Hf", 0.671, 0.4093, 0.4261], ["O", 0.4183, 0.1654, 0.5485], ["H", 0.718, 0.3375, 0.2312], ["H", 0.0182, 0.3788, 0.2272], ["H", 0.6259, 0.0953, 0.2488], ["H", 0.609, 0.3742, 0.2176], ["H", 0.9213, 0.7093, 0.8783], ["H", 0.3032, 0.0655, 0.8981], ["H", 0.9279, 0.1915, 0.8719], ["H", 0.4838, 0.4787, 0.9186]]}, "definitions": "The barrier for holes is the channel's valence edge less the insulator's, and that for electrons is the insulator's conduction edge less the channel's. By our own rule, the glass's valence edge passes over one filled level for every 20 anions, which in oxides usually puts it 0.2 to 0.7 eV under the highest, and with nitrogen can put it further. Its conduction edge passes over up to as many empty levels that are spread over fewer than ten atoms.", "run_times": ["r²SCAN and HSE06 on the channel in our DFT code, 2 runs (3 to 12 atoms): 24 to 45 s each on 16 vCPUs (AMD EPYC, Intel Xeon).", "melt, quench and vibrations of the glass with PET-MAD, 6 runs (108 atoms): 838 to 2,374 s each on 4 vCPUs (AMD EPYC, Intel Xeon).", "r²SCAN relaxation of the glass in our DFT code, 6 runs (108 atoms): 96 to 877 s each on 16 vCPUs (AMD EPYC).", "levels of the glass in our DFT code, once with HSE06 and twice with dielectric-dependent PBE0, 6 runs (108 atoms): 447 to 866 s each on 16 vCPUs (AMD EPYC).", "melt and quench of the film with PET-MAD, 16 runs (139 atoms): 1,595 to 2,445 s each on 4 vCPUs (AMD EPYC).", "relaxation of the sheet on the film with PET-MAD and D3, 16 runs (175 atoms): 423 to 785 s each on 4 vCPUs (AMD EPYC).", "r²SCAN+rVV10 relaxation of the stack in our DFT code, 16 runs (175 atoms): 116 to 274 s each on 16 vCPUs (AMD EPYC, Intel Xeon)."]}